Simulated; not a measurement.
{"formula": "Ti4Ni2N", "space_group": "Fd-3m", "property": "plasma frequency and Fermi velocity", "method": {"name": "r²SCAN", "program": "The DFT code and BoltzTraP2 26.3.1", "known_error": "In our tests on 28 metals, its plasma frequencies missed the measured ones by 13% in the median and were mostly too high, most of all in the magnets Fe and FeSn, at 1.7 and 2.6 times the measured."}, "notes": ["BoltzTraP2 interpolated the bands from 72 irreducible k-points. The sums over the Fermi surface are at 300 K, without spin–orbit coupling. The plasma frequency is Drude's, unscreened. All electrons are taken to have one mean free path λ, which isn't calculated. Correlations that make electrons heavier are left out."], "structure": {"origin_choice": 2, "cell": {"a": 11.252}, "sites": [["Ti", "16c", 0, 0, 0], ["Ti", "48f", 0.4421, 0.125, 0.125], ["Ni", "32e", 0.212, 0.212, 0.212], ["N", "16d", 0.5, 0.5, 0.5]], "relaxed_in": "r²SCAN", "starting_structure": "a calculated one from the Alexandria database"}, "values": {"plasma_frequency_eV": 1.74, "rms_fermi_velocity_1e5_m_per_s": 1.42, "resistivity_times_mean_free_path_1e-16_ohm_m2": 25.3}, "ground_state": {"method": "r²SCAN", "program": "dft", "energy_above_hull_meV_per_atom": 0, "magnetic_order": "none"}, "notes_on_the_results": {"notes": ["On their own k-mesh, these sums have 0.73 states per eV and atom at the Fermi level."]}, "run_times": {"this_property": ["r²SCAN single point with band energies, 5 runs (28 atoms, 5×5×5 k-mesh): from 6 s (bands at 16 k-points) to 48 s (bands at 320 k-points) on 16 vCPUs (AMD EPYC), summing to 2.1 min.", "BoltzTraP2, band interpolation and Boltzmann transport, 3 runs (28 atoms): from 6 s (17 bands, 35 irreducible k-points) to 8 s (17 bands, 72 irreducible k-points) on 4 vCPUs (AMD EPYC), summing to 21 s.", "Together these used 34 vCPU-minutes."]}}